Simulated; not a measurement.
{"formula": "CuSn(PO4)2", "space_group": "P2_1/m", "property": "band gap", "method": {"name": "HSE06, without phonons or spin–orbit coupling, but for the values that name the coupling", "program": "dft", "known_error": "In our tests on nine magnetic oxides of copper, HSE06's gap was always wider than the measured one, by 1.4 eV on average."}, "notes": ["Whether the gap is direct is judged in the zone of the magnetic cell, which is twice as large as the crystal's primitive cell and folds its bands.", "Excitations within a partly filled d shell can absorb light far below this gap.", "That is with the moments along c, and is only an estimate, since a magnet's band edges may be other states in the two methods.", "The remaining notes are on the crystal's structure and ground state.", "r²SCAN can choose the wrong magnetic order, or give one to a crystal that really has none."], "values": {"band_gap_eV": 4.32, "gap_type": "direct", "least_direct_gap_eV": 4.32, "band_gap_with_spin_orbit_eV": 4.3, "sizes_of_the_largest_moments_within_atomic_spheres_μB": {"Cu": 0.78}}, "structure": {"cell": {"a": 4.905, "b": 5.986, "c": 9.867, "beta": 92.96}, "sites": [["Cu", "2e", 0.1236, 0.25, 0.2072], ["Sn", "2e", 0.4368, 0.25, 0.7162], ["P", "2e", 0.6157, 0.25, 0.4052], ["P", "2e", 0.8953, 0.25, 0.9063], ["O", "2e", 0.1964, 0.25, 0.875], ["O", "2e", 0.3086, 0.25, 0.3791], ["O", "2e", 0.6826, 0.25, 0.5595], ["O", "2e", 0.8667, 0.25, 0.0572], ["O", "4f", 0.2676, 0.5548, 0.1673], ["O", "4f", 0.2481, 0.5428, 0.6585]], "relaxed_in": "r²SCAN", "starting_structure": "a calculated one from the Materials Project"}, "ground_state": {"method": "r²SCAN", "program": "dft", "energy_above_hull_meV_per_atom": 30, "band_gap_eV": 1.74, "band_gap_with_spin_orbit_eV": 1.72, "magnetic_order": "antiferromagnetic"}, "notes_on_the_results": {"notes": ["The gap with spin–orbit coupling is HSE06's, less the 0.02 eV that the coupling takes from the gap in r²SCAN on this structure."]}, "run_times": {"this_property": ["HSE06 single point with band energies (48 atoms, 20 k-points, bands at 6 k-points, spin-polarised): 1.9 min on 32 vCPUs (AMD EPYC)."]}}